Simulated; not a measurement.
{"formula": "NiRh2Zn", "space_group": "P4/mmm", "property": "electric field gradients and quadrupole couplings", "method": {"name": "r²SCAN", "program": "our DFT code", "known_error": "In our tests on 74 crystals, none a known magnet or with a U, 83 quadrupole couplings lay typically 10% from the measured ones, but small ones can be far off, and in four salts with nearly degenerate d orbitals Fe's Mössbauer splittings were mostly 1.6 to 3 times too large."}, "notes": ["The gradients are for atoms at rest. Vzz is the tensor's principal value of largest size. A coupling is the size of eQVzz/h, for the isotope's tabulated quadrupole moment Q (Stone, IAEA, INDC(NDS)-0833, 2021).", "The gradient at Ni is less sure than the known error says. In our repeats of gradients over 0.3 × 10²¹ V/m² that passed our other checks, our DFT code's and VASP's sizes differed by over a quarter at 17 of 48 sites of Ni and 12 of 44 of Ir, against 4% of all others.", "The gradients are those of the magnetic state, whose order, uneven filling of the orbitals or slight distortion can give a site a gradient or an asymmetry that the structure's symmetry forbids. Where it makes a site's atoms differ, the largest is given. An NQR line leaves out the hyperfine field of that order, which would split it.", "The remaining notes are on the crystal's structure and ground state.", "r²SCAN can give a metal moments that are too large, or that the real one lacks, and can choose the wrong order."], "caution": "Some of these results are doubtful; see the notes after them.", "values": {"sites": {"Ni": {"Vzz_1e21_V_per_m2": 0.83, "asymmetry": 0.0, "isotope": "61Ni", "quadrupole_coupling_size_MHz": 3.27, "highest_NQR_line_MHz": 1.63}, "Rh": {"Vzz_1e21_V_per_m2": -3.1, "asymmetry": 0.83}, "Zn": {"Vzz_1e21_V_per_m2": -0.02}}}, "structure": {"cell": {"a": 4.146, "c": 2.982}, "sites": [["Ni", "1a", 0, 0, 0], ["Rh", "2e", 0, 0.5, 0.5], ["Zn", "1c", 0.5, 0.5, 0]], "relaxed_in": "r²SCAN", "starting_structure": "a calculated one from the Alexandria database"}, "ground_state": {"method": "r²SCAN", "program": "our DFT code", "energy_above_hull_meV_per_atom": 50, "magnetic_order": "antiferromagnetic"}, "notes_on_the_results": {"notes": ["At Zn, a coarser mesh of k-points changes the gradient by 43%.", "At Ni and Rh, a coarser mesh of k-points may change the gradient by up to a quarter, or by 0.04 × 10²¹ V/m² where it is small.", "At Zn the asymmetry comes out as 0.00, with Vzz along c, and 67Zn's coupling and highest NQR line as 0.057 and 0.017 MHz. Only Vzz is given as a value, and it shows only that the gradient is near zero, since in a metal so small a one may be mostly the k-mesh's noise.", "Where the asymmetry is near 1, Vzz's sign and axis say little.", "The remaining notes are on the crystal's structure and ground state.", "Another structure of this formula, one built by analogy with a form of FeRh₂Zn, in space group Fm-3m, lies 21 meV per atom below the crystal."]}, "run_times": {"this_property": ["Our DFT code, r²SCAN single point with electric field gradients, 2 runs (8 atoms, spin-polarised): 48 s (1,782 k-points) and 73 s (3,872 k-points) on 16 vCPUs (Intel Xeon)."]}}